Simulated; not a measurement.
{"formula": "ZrTiSe3", "space_group": "C2/m", "property": "magnetic ground state among collinear orders", "method": {"name": "r²SCAN", "program": "dft", "known_error": "On metals with no moment on V to Ni or in an f shell in our tests, it told rightly whether a magnet has a net moment or is an antiferromagnet in 4 of 7, gave moments to 7 of 18 that have no magnetic order, and made weak magnets' moments several times too large. Its competing phases and elements may have used any of our builds. Put on one zero, their energies agreed within 0.13 meV per atom in nine of ten, but about one magnetic run in fifty ended in another state."}, "notes": ["The moments are spins alone, and a site's is that within a sphere whose radius is about 0.4 of its atom's shortest bond.", "Without a U, r²SCAN can turn an insulating sulfide or selenide with moments into a metal, as r²SCAN did GaV₄S₈ in our tests, though most such metals had no gap in HSE06 either.", "r²SCAN can give a metal moments that are too large, or that the real one lacks, and can choose the wrong order."], "caution": "Some of these results are doubtful; see the notes after them.", "structure": {"cell": {"a": 6.501, "b": 11.341, "c": 6.45, "beta": 110}, "sites": [["Zr", "4g", 0, 0.1634, 0], ["Ti", "4h", 0, 0.3326, 0.5], ["Se", "4i", 0.2615, 0, 0.2549], ["Se", "8j", 0.2476, 0.1646, 0.7416]], "relaxed_in": "r²SCAN", "starting_structure": "a calculated one from the Alexandria database"}, "values": {"magnetic_order": "antiferromagnetic", "kind_of_order_is_decided_in_this_method": true, "net_moment_μB_per_formula_unit": 0.0, "site_moments_μB": {"Ti": [0.89, -0.89]}, "list_of_orders": [{"order": "the ground state's order (spins opposed in all of the Ti–Ti pairs at 3.75 Å, none at 7.43 Å and all at 7.47 Å)", "energy_meV_per_magnetic_atom": -44}, {"order": "spins opposed in all of the Ti–Ti pairs at 3.75 Å, all at 7.43 Å and none at 7.47 Å", "energy_meV_per_magnetic_atom": -32}, {"order": "spins opposed in 1/3 of the Ti–Ti pairs at 3.75 Å, none at 7.43 Å and all at 7.47 Å", "energy_meV_per_magnetic_atom": -26}, {"order": "spins opposed in 2/3 of the Ti–Ti pairs at 3.75 Å, none at 7.43 Å and none at 7.47 Å", "energy_meV_per_magnetic_atom": -26}, {"order": "parallel spins (0.7 μB on Ti)", "energy_meV_per_magnetic_atom": 0}]}, "ground_state": {"method": "r²SCAN", "program": "dft", "energy_above_hull_meV_per_atom": 70}, "notes_on_the_results": {"notes": ["By their coarse meshes of k-points, the list's energies can be several meV off.", "Spins are opposed in all of the Ti–Ti pairs at 3.75 Å and in all at 3.80 Å. The spins form alternating (010) layers, 1.9 to 3.8 Å apart.", "This is the lowest state found from 13 collinear starts. The list's distances and energies, per Ti, are from rougher runs with fewer k-points, on the structure relaxed from parallel spins. With the two compared states relaxed and with the full k-points, this state lies 48 meV per Ti below parallel spins. The list leaves out further states, from −25 up."]}}